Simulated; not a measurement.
{"formula": "Rb2Li2SiO4", "space_group": "P-1", "property": "point defect", "of": {"defect": "Ce on Li's site", "site_is_one_of": [["Li", "2i", 0.1971, 0.593, 0.4197], ["Li", "2i", 0.4287, 0.1857, 0.4387]]}, "method": {"name": "DD-RSH-CAM supercell at one k-point, with the atoms held where r²SCAN left them after a search in PBEsol, and corrected for its size", "program": "VASP 6.6.1, with our DFT code for the band gap and the permittivities, and pydefect 0.10.1 for the correction", "known_error": "Levels of a 4f shell weren't checked against measurement, but in r²SCAN Eu's lay 1.1 and 2.9 eV nearer the valence band, in two crystals, than an empirical model of spectra puts them."}, "notes": ["Charges from +3 to −1 were calculated, in a supercell of 72 atoms whose images lie 10.3 Å apart. There, at one mean-value k-point, away from Γ, VASP relaxed 24 defect structures with PBEsol, and then, with r²SCAN, the best at each charge that the defect held. A relaxation stops, often at its first step in the second functional, once it is predicted to gain under 4 meV more in the first or 8 meV in the second, and that gain is counted. One that runs out of steps may have up to 50 meV left. The size correction (after Kumagai and Oba) uses a static permittivity of 7.0 to 9.9 by axis.", "Each charge's spin was chosen at a k-point that splits degenerate levels, and in PBEsol unless another came close there, so a higher one may be the true one. Only the nearest neighbours are listed, so longer bonds may be left out.", "The remaining notes are on the crystal's structure and ground state.", "The gap in r²SCAN is typically 20 to 30% too narrow, by our tests."], "caution": "Some of these results are doubtful; see the notes after them.", "structure": {"cell": {"a": 5.458, "b": 5.634, "c": 8.672, "alpha": 83.65, "beta": 74.92, "gamma": 85.94}, "sites": [["Rb", "2i", 0.025, 0.1521, 0.2651], ["Rb", "2i", 0.2911, 0.7256, 0.0205], ["Li", "2i", 0.1971, 0.593, 0.4197], ["Li", "2i", 0.4287, 0.1857, 0.4387], ["Si", "2i", 0.3535, 0.3137, 0.72], ["O", "2i", 0.1398, 0.3581, 0.6128], ["O", "2i", 0.2298, 0.2057, 0.9023], ["O", "2i", 0.4196, 0.8663, 0.3807], ["O", "2i", 0.4994, 0.5598, 0.7191]], "relaxed_in": "r²SCAN", "starting_structure": "a calculated one from the Materials Project"}, "values": {"host_band_gap_eV": 8.23, "stable_charges": [3, 2, 1, 0, -1], "transition_levels": [{"charges": "+3/+2", "above_valence_band_eV": 1.45, "below_conduction_band_eV": 6.78}, {"charges": "+2/+1", "above_valence_band_eV": 5.82, "below_conduction_band_eV": 2.42}, {"charges": "+1/0", "above_valence_band_eV": 6.72, "below_conduction_band_eV": 1.51}, {"charges": "0/-1", "above_valence_band_eV": 7.75, "below_conduction_band_eV": 0.49}]}, "ground_state": {"method": "r²SCAN", "program": "our DFT code", "energy_above_hull_meV_per_atom": 0, "magnetic_order": "none"}, "notes_on_the_results": {"notes": ["VASP then ran DD-RSH-CAM on five of the defect's structures and on the perfect cell, with the atoms held. Those are the states that were stable in r²SCAN or might become so, with any other spin that lay lowest in PBEsol but that neither of the two could hold, and the hybrid hasn't tested any other charge. The valence-band top is the perfect cell's highest level, moved by r²SCAN's step from its k-point to the true top, and the gap of 8.2 eV is DD-RSH-CAM's by our DFT code. DD-RSH-CAM's share of exact exchange falls from 100% at short range to 38% at long range, which is the inverse of the crystal's electronic permittivity, and is half way between at 0.3 Å.", "As the Fermi level rises through the gap, the defect's charge goes from +3 to +2, then +1, then 0, then −1. (+3/+2) lies 1.45 eV above the valence-band top and 6.78 eV below the conduction-band bottom. (+2/+1) lies 5.82 eV above the valence-band top and 2.42 eV below the conduction-band bottom. (+1/0) lies 6.72 eV above the valence-band top and 1.51 eV below the conduction-band bottom. (0/−1) lies 7.75 eV above the valence-band top and 0.49 eV below the conduction-band bottom.", "Counting from the valence-band top, the study from r²SCAN's energies, in HSE06's gap of 5.7 eV, has (+3/+2) at 0.66 eV; (+2/+1) at 4.06 eV; (+1/0) at 5.03 eV. That puts (+3/+2) 5.07 eV, (+2/+1) 1.67 eV and (+1/0) 0.70 eV below HSE06's conduction-band bottom.", "At a charge of +3, it has 5 O at 2.12 to 2.30 Å, where Li had 4 O at 1.93 to 1.99 Å, and lies 0.7 Å off the site, and one Rb atom has moved 0.7 Å away from the defect's site. At a charge of +2, with one unpaired electron and 98% of the atoms' spin on one Ce, it has 5 O at 2.22 to 2.45 Å, where Li had 4 O at 1.93 to 1.99 Å, and lies 0.8 Å off the site, and one Rb atom has moved 0.8 Å away from the defect's site. At a charge of +1, with two unpaired electrons and 83% of the atoms' spin on one Ce, it has 5 O at 2.23 to 2.58 Å, where Li had 4 O at 1.93 to 1.99 Å, and lies 0.4 Å off the site. At a charge of 0, with three unpaired electrons and 73% of the atoms' spin on one Ce, it has 4 O at 2.25 to 2.46 Å, where Li had 4 O at 1.93 to 1.99 Å, and one O atom has moved 0.9 Å off its site. At a charge of −1, with two unpaired electrons and 67% of the atoms' spin on one Ce, it has 4 O at 2.24 to 2.45 Å, where Li had 4 O at 1.93 to 1.99 Å, and 2 O atoms have moved 0.8 to 1.0 Å off their sites.", "At a charge of +3, DD-RSH-CAM leaves a force of 1.5 eV/Å, net of any in the perfect cell, on an atom, so that state might gain up to some tenths of an eV by relaxing.", "It didn't settle on every site, so a lower one may have been missed. Where Ce has a partly filled d or f shell, its levels are less sure, since its structures and spins come from semilocal functionals, and a hybrid too can misplace such a shell. Spin–orbit coupling is left out, though it is strong in the f shell of Ce.", "In r²SCAN another spin lay about as low at a charge of 0. The hybrid may not have been run with that spin, so such a charge may be more stable than it seems here.", "In the study in r²SCAN, the last hole at a charge of +3 is bound hardly more deeply, if at all, than one that traps itself in the perfect crystal, which gains 0.89 eV with its self-interaction avoided. So it may belong or pass to the host, and that charge may not be stable. In our tests on nine oxides of Zn, Cd or main-group metals, DD-RSH-CAM's gap was always wider than the measured one, by 0.7 eV on average. So this gap may be too wide, and levels may lie nearer one edge or both than is given."]}, "run_times": {"this_property": ["Our DFT code, r²SCAN DFPT permittivity and Born charges with their ground state (18 atoms, 36 k-points, further k-points of its own for the field's response): 27 s on 16 vCPUs (Intel Xeon).", "Our DFT code, RPA@r²SCAN dielectric matrix at one q-point with its ground state (18 atoms, 2 k-points, 1,067 empty bands, 150 eV screening cutoff): 38 s on 16 vCPUs (Intel Xeon).", "Our DFT code, DD-RSH-CAM single point (18 atoms, 24 k-points): 96 s on 16 vCPUs (Intel Xeon).", "Our DFT code, DD-RSH-CAM's screened stand-in single point with band energies (18 atoms, 24 k-points, bands at 1 k-point): 78 s on 16 vCPUs (Intel Xeon).", "Our DFT code, r²SCAN single point (18 atoms, 36 k-points): 9 s on 4 vCPUs (Intel Xeon).", "Our DFT code, HSE06 single point with band energies (18 atoms, 24 k-points, bands at 1 k-point): 49 s on 16 vCPUs (AMD EPYC).", "Our DFT code, r²SCAN single point with band energies (18 atoms, 84 k-points, bands at 4 k-points): 8 s on 16 vCPUs (Intel Xeon).", "Our DFT code, r²SCAN DFPT Γ-point phonons, permittivity and Born charges with their ground state (18 atoms, 36 k-points, further k-points of its own for the field's response): 1.7 min on 4 vCPUs (Intel Xeon 6975P-C).", "pydefect, finite-size charge corrections, 27 runs: 2 to 3 s each on 4 vCPUs, summing to 68 s.", "Its runs, timed or not, include those on the perfect crystal, and the semilocal search for the defect's structures."]}}